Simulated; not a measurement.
{"formula": "PuSbTe", "space_group": "P4/nmm", "property": "electric field gradients and quadrupole couplings", "method": {"name": "r²SCAN+rVV10", "program": "dft", "known_error": "In our tests on 74 crystals, none a known magnet or with a U, 83 quadrupole couplings lay typically 10% from the measured ones, but small ones can be far off, and in four salts with nearly degenerate d orbitals Fe's Mössbauer splittings were mostly 1.6 to 3 times too large."}, "notes": ["The gradients are for atoms at rest. Vzz is the tensor's principal value of largest size. A coupling is the size of eQVzz/h, for the isotope's tabulated quadrupole moment Q (Stone, IAEA, INDC(NDS)-0833, 2021).", "Spin–orbit coupling is left out, which can move the gradients at and beside Pu, Sb and Te. In our tests it moved some heavy elements' by next to nothing, and Bi's in Bi₂Se₃ by over half.", "The gradients are those of the magnetic state, whose order, uneven filling of the orbitals or slight distortion can give a site a gradient or an asymmetry that the structure's symmetry forbids. Where it makes a site's atoms differ, the largest is given. An NQR line leaves out the hyperfine field of that order, which would split it.", "The remaining notes are on the crystal's structure and ground state.", "A partly filled 5f shell has several states in r²SCAN, and a calculation can end in one that is up to 0.1 eV per atom above the lowest, with another gap and another ranking of the magnetic orders. In our tests, r²SCAN's volumes for metals with moments on plutonium ran from 6% too small to 10% too large.", "The ground state's moments on plutonium are the spins alone, without the orbital moments that spin–orbit coupling brings. The real moments on plutonium, and their order, may be quite different, and in many such metals they vanish.", "DFT can miss strong correlation in the 5f bands of plutonium, so the real states at the Fermi level may be quite different.", "r²SCAN+rVV10 can give a metal moments that are too large, or that the real one lacks, and can choose the wrong order."], "caution": "Some of these results are doubtful; see the notes after them.", "values": {"sites": {"Pu": {"Vzz_1e21_V_per_m2": null}, "Sb": {"Vzz_1e21_V_per_m2": -39.9, "asymmetry": 0.0, "Vzz_axis": "along c", "isotope": "121Sb", "quadrupole_coupling_size_MHz": 524, "highest_NQR_line_MHz": 157}, "Te": {"Vzz_1e21_V_per_m2": null}}}, "structure": {"origin_choice": 2, "cell": {"a": 4.324, "c": 9.202}, "sites": [["Pu", "2c", 0.25, 0.25, 0.2778], ["Sb", "2a", 0.75, 0.25, 0], ["Te", "2c", 0.25, 0.25, 0.6337]], "relaxed_in": "r²SCAN+rVV10", "starting_structure": "a calculated one from the Materials Project"}, "ground_state": {"method": "r²SCAN+rVV10", "program": "dft", "energy_above_hull_meV_per_atom": 0, "magnetic_order": "antiferromagnetic"}, "notes_on_the_results": {"notes": ["In 10²¹ V/m², Vzz comes out as +9.04 (asymmetry 0.00) at Pu. That isn't given as a value, since the f shell may be partly filled, and this calculation can't be relied on for which of its orbitals are filled.", "In 10²¹ V/m², Vzz comes out as +0.1 (asymmetry 0.00) at Te. That isn't given as a value, since it changes much with the k-points.", "By Löwdin's projections, Sb's p orbital along the axis of Vzz holds 1.33 electrons, and the two across it 0.96 each on average. These counts move charge from anions to cations, so they compare only between sites with like neighbours, and to about 0.03 electron. In our tests such counts followed large changes of a gradient, but not always those of about 10%."]}, "run_times": {"this_property": ["r²SCAN+rVV10 single point with electric field gradients, 2 runs (12 atoms, spin-polarised): 30 s (256 k-points) and 40 s (576 k-points) on 16 vCPUs (AMD EPYC).", "r²SCAN+rVV10 single point (12 atoms, 256 k-points, spin-polarised): 37 s on 16 vCPUs (AMD EPYC).", "Together these used 29 vCPU-minutes."]}}